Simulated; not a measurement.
{"formula": "MnPd7As2Te2", "space_group": "I4/mmm", "property": "magnetic ground state among collinear orders", "method": {"name": "r²SCAN", "program": "dft", "known_error": "On metals of V to Ni other than oxides and halides in our tests, it told rightly whether a magnet has a net moment or is an antiferromagnet in 82 of 96, made strong magnets' net moments 14% too large on average, and gave moments to 13 of 22 that have no magnetic order. Its competing phases and elements may have used any of our builds. Put on one zero, their energies agreed within 0.13 meV per atom in nine of ten, but about one magnetic run in fifty ended in another state."}, "notes": ["The moments are spins alone, and a site's is that within a sphere whose radius is about 0.4 of its atom's shortest bond.", "A label such as Pd1 counts that element's sites, in the structure's order.", "The values with spin–orbit coupling rest on a further run, with no atom moved and the spins started along c. All the others leave it out.", "The polarisation is averaged over about 0.1 eV.", "Moments that are too large can reverse the polarisation's sign, as they do in iron.", "In our tests r²SCAN made most magnetic metals' net moments too large, a few by over half. A weak moment can be several times too large, and even a large one may not be real."], "caution": "Some of these results are doubtful; see the notes after them.", "structure": {"cell": {"a": 3.934, "c": 29.289}, "sites": [["Mn", "2a", 0, 0, 0], ["Pd", "2b", 0, 0, 0.5], ["Pd", "4e", 0, 0, 0.2997], ["Pd", "8g", 0, 0.5, 0.0676], ["As", "4e", 0, 0, 0.3829], ["Te", "4e", 0, 0, 0.2073]], "relaxed_in": "r²SCAN", "starting_structure": "a calculated one from the Alexandria database"}, "values": {"magnetic_order": "ferromagnetic", "kind_of_order_is_decided_in_this_method": false, "net_moment_μB_per_formula_unit": 4.39, "magnetisation_T": 0.23, "site_moments_μB": {"Mn": 4.22, "Pd1": 0.12, "Pd3": 0.05}, "spin_polarisation_at_fermi_level_percent": 18, "with_spin_orbit": {"sizes_of_spin_moments_μB": {"Mn": 4.23}, "net_spin_moment_μB_per_formula_unit": 4.49}, "without_it_on_the_same_k_points": {"sizes_of_spin_moments_μB": {"Mn": 4.24}, "net_spin_moment_μB_per_formula_unit": 4.55}, "list_of_orders": [{"order": "parallel spins", "energy_meV_per_magnetic_atom": 0}, {"order": "spins opposed in none of the Mn–Mn pairs at 3.93 Å and all at 14.92 Å", "energy_meV_per_magnetic_atom": 3.2}, {"order": "spins opposed in half of the Mn–Mn pairs at 3.93 Å and half at 14.92 Å", "energy_meV_per_magnetic_atom": 32}, {"order": "spins opposed in 1/4 of the Mn–Mn pairs at 3.93 Å and 1/4 at 14.92 Å", "energy_meV_per_magnetic_atom": 43}, {"order": "spins opposed in all of the Mn–Mn pairs at 3.93 Å and half at 14.92 Å", "energy_meV_per_magnetic_atom": 66}]}, "ground_state": {"method": "r²SCAN", "program": "dft", "energy_above_hull_meV_per_atom": 45}, "notes_on_the_results": {"notes": ["By their coarse meshes of k-points, the list's energies can be several meV off.", "The magnetic order is undecided, since the lowest states are too close to rank with confidence. One of them has opposed spins and no net moment, and the values are for another.", "This is the lowest state found from five collinear starts. The list's distances and energies, per Mn, are from rougher runs with fewer k-points, on the structure relaxed from parallel spins. With the two compared states relaxed and with the full k-points, the best other state lies 1.3 meV per Mn higher."]}}